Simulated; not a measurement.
{"formula": "Sr2Cu2In", "space_group": "Immm", "property": "optical response and colour of a metal", "method": {"name": "r²SCAN", "program": "dft", "known_error": "In our tests on 21 metals, its reflectance near 633 nm missed the measured one by 4 percentage points in the median, but by 19 to 28 in copper, TiN and AuAl₂, and in an earlier test by 38 in VN."}, "notes": ["The spectrum is that of independent particles, without local fields or spin–orbit coupling. The free electrons' damping isn't calculated, but taken as 0.1 eV. The transitions between bands are smeared by 0.1 eV, and their lifetimes, which would smooth peaks and dips, are left out.", "A reflectance is a flat surface's at normal incidence, and the colour is that of its mirror reflection in daylight. They and ε are means over polarisations. The film is free-standing and has that mean ε, and the sunlight is AM1.5G. The sphere is far smaller than the wavelength, and a value for a range is a mean over photon energy.", "r²SCAN puts the filled d bands of Cu too high, so any transitions from them begin too low, in a true metal by some tenths of an eV.", "The lowest plasmon is taken as the first energy at which ε₁ rises through zero with an ε₂ under 2, or under 5 if that zero is sharp. The strongest peak of energy loss can lie far higher. Over 8 eV ε₁ often grazes zero, so the plasmon can be many eV wide, and another zero could have counted. Its energy hasn't been tested against measurement."], "structure": {"cell": {"a": 4.445, "b": 6.002, "c": 9.565}, "sites": [["Sr", "4i", 0, 0, 0.2988], ["Cu", "4g", 0, 0.2867, 0], ["In", "2b", 0, 0.5, 0.5]], "relaxed_in": "r²SCAN", "starting_structure": "a calculated one from the Alexandria database"}, "values": {"unscreened_plasma_energy_of_free_electrons_eV": 3.79, "least_unscreened_plasma_energy_over_polarisations_eV": 2.63, "polarisation_of_plasmon_and_onset": "along a", "lowest_plasmon_eV": 10.58, "interband_onset_eV": null, "reflectance_percent": {"450 nm": 56, "550 nm": 60, "633 nm": 69, "650 nm": 70}, "permittivity_at_633_nm": {"ε1": -9.9, "ε2": 8.9}, "interband_ε2": {"0.5 eV": 46, "0.75 eV": 53, "1 eV": 54, "1.25 eV": 38, "1.5 eV": 17, "2 eV": 8.4, "3 eV": 5.1, "5 eV": 5.0}, "plasmonic_quality_−ε1/ε2_at_633_nm": 1.1, "colour_CIELAB": {"L*": 83, "a*": 4, "b*": 6, "C*": 7}, "sunlight_absorbed_by_an_opaque_piece_percent": 34, "daylight_through_a_10_nm_film_percent": 44, "width_of_hyperbolic_range_eV": 0.0, "absorption_of_a_small_sphere_in_water_um2_per_um3": {"400 to 700 nm": 32, "700 to 1350 nm": 4.6}, "mean_interband_ε2_from_800_to_2500_nm": 43}, "ground_state": {"method": "r²SCAN", "program": "dft", "energy_above_hull_meV_per_atom": 51, "magnetic_order": "none"}, "notes_on_the_results": {"notes": ["The free electrons' plasma energy is 3.79 eV (4.7 along a, 3.7 along b and 2.6 along c). The plasmon is given for light polarised along a, where the crystal conducts best. With the transitions between bands, the lowest plasmon lies at 10.58 eV, where that polarisation's ε₁ rises through zero and ε₂, with the free electrons' part, is 0.65.", "Up to 8 eV, the mean ε₂ of the transitions between bands has local peaks of 52 at 1.0 eV and 5.4 at 4.0 eV. For light polarised along a, the ε₂ of the transitions between bands is already over 1 at 0.3 eV, the lowest energy that is looked at, so no onset is given. A clear window, in which it stays under 1 just above the plasmon, is looked for only where the plasmon lies under 5 eV.", "At 633 nm, by axis, ε is −14 + 5.3i along a, −14 + 10i along b and −2.3 + 11i along c. Depending on the polarisation, it reflects 83% along a, 75% along b and 49% along c, a contrast of 35 points by the unrounded values.", "The absorption of a small sphere of it in water has no strong, clear peak between 0.5 and 5 eV, but rises to 86 μm² per μm³ by 5 eV. The sphere's plasmon needs ε₁ near −3.5 and a small ε₂.", "From 3.28 eV to 4.13 eV, ε₁ is negative for one polarisation and positive for another, and that is the widest of several such stretches. But to count as hyperbolic it has to be larger in size than ε₂ in both, and no such range is 0.05 eV wide. Within that stretch it comes nearest at 3.68 eV, where ε is −0.55 + 4.4i along a, −3.0 + 3.5i along b and 2.6 + 5.6i along c."]}, "run_times": {"this_property": ["r²SCAN single point with independent-particle optics (5 atoms, 480 k-points, 240-point k-mesh for the optics, 82 bands, k·p interpolation between the k-points): 54 s on 4 vCPUs (AMD EPYC)."]}}